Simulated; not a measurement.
{"formula": "Ag5SbS4", "space_group": "Cmc2_1", "property": "Seebeck coefficient against doping and temperature", "of": {"carriers": "electrons"}, "method": {"name": "Boltzmann equation at a constant relaxation time, on r²SCAN's bands with spin–orbit coupling", "program": "The DFT code and BoltzTraP2 26.3.1", "known_error": "In our tests on 18 doped crystals with gaps under 1 eV in r²SCAN, it missed 76 measured coefficients by 24 μV/K in the median, and nine in ten by under 100. Our checks add no k-points between the lines that a note describes, so a value can occasionally be off by several times what they show, above all where many bands cross near an edge, as in a supercell."}, "notes": ["Each mass is that of one parabolic band with as many electrons and the same conductivity or Seebeck coefficient. Those are of the electrons alone, and count the undoped crystal's own among them.", "The values without an axis are for grains of all orientations side by side.", "While one sign of carrier conducts, the coefficient depends on how the relaxation time changes with energy, and not on its length. The second set of values has scattering in proportion to the density of states, which in doped crystals missed measurements by more, nearly always falling short, and sometimes had the wrong sign.", "Doping only moves the Fermi level in the static crystal's bands, which is crude at 10²¹ per cm³. Phonon drag and polarons are left out, and whether the crystal can be so doped or so heated isn't calculated.", "The remaining notes are on the crystal's structure and ground state.", "r²SCAN puts Cu's and Ag's filled d levels too high, so such a compound's gap is typically 0.6 to 1.1 eV too narrow, and can close."], "caution": "Some of these results are doubtful; see the notes after them.", "structure": {"cell": {"a": 7.79, "b": 12.387, "c": 8.811}, "sites": [["Ag", "4a", 0, 0.1426, 0], ["Ag", "8b", 0.1927, 0.0592, 0.3485], ["Ag", "8b", 0.1845, 0.3776, 0.161], ["Sb", "4a", 0, 0.3267, 0.5645], ["S", "4a", 0, 0.0254, 0.6522], ["S", "4a", 0, 0.4843, 0.9713], ["S", "8b", 0.2318, 0.2659, 0.3974]], "relaxed_in": "r²SCAN", "starting_structure": "a measured one from the Crystallography Open Database"}, "values": {"net_doping_per_cm3": [1e+18, 1e+19, 1e+20, 1e+21], "seebeck_coefficient_microvolt_per_K": {"300 K": [-327, -151, -68, null], "600 K": [-449, -261, -129, -56], "900 K": [-518, -344, -183, -80]}, "seebeck_coefficient_with_scattering_by_density_of_states_microvolt_per_K": {"300 K": [-270, null, -6, null], "600 K": [-359, -168, -32, -7], "900 K": [-420, -231, -71, -11]}, "seebeck_coefficient_by_axis_microvolt_per_K": {"a": {"300 K": [-326, -150, -65, null], "600 K": [-444, -257, -124, -55], "900 K": [-500, -338, -178, -78]}, "b": {"300 K": [-330, -154, -75, null], "600 K": [-458, -271, -138, -54], "900 K": [-538, -354, -191, -78]}, "c": {"300 K": [null, -150, -67, null], "600 K": [-447, -260, -127, -59], "900 K": [-521, -343, -183, -84]}}, "conductivity_over_relaxation_time_1e18_per_ohm_m_s": {"300 K": [0.098, 0.93, 6.6, null], "600 K": [0.081, 0.78, 6.1, 39], "900 K": [0.07, 0.65, 5.6, 37]}, "conductivity_over_relaxation_time_by_axis_1e18_per_ohm_m_s": {"a": {"300 K": [0.11, 1.0, 7.1, null], "600 K": [0.09, 0.86, 6.6, 39], "900 K": [0.077, 0.7, 5.9, 37]}, "b": {"300 K": [0.068, 0.65, 5.1, null], "600 K": [0.059, 0.57, 4.8, 33], "900 K": [0.053, 0.5, 4.4, 31]}, "c": {"300 K": [null, 1.1, 7.6, null], "600 K": [0.094, 0.9, 7.1, 45], "900 K": [0.081, 0.75, 6.4, 43]}}, "undoped_seebeck_coefficient_microvolt_per_K": {"600 K": -537, "900 K": -372}, "undoped_seebeck_coefficient_with_scattering_by_density_of_states_microvolt_per_K": {"600 K": -811, "900 K": -536}, "undoped_seebeck_coefficient_by_axis_microvolt_per_K": {"a": {"600 K": -312, "900 K": -207}, "b": {"600 K": -792, "900 K": -556}, "c": {"600 K": -655, "900 K": -451}}, "undoped_conductivity_over_relaxation_time_1e18_per_ohm_m_s": {"600 K": 0.0004, "900 K": 0.018}, "undoped_conductivity_over_relaxation_time_by_axis_1e18_per_ohm_m_s": {"a": {"600 K": 0.00052, "900 K": 0.022}, "b": {"600 K": 0.00025, "900 K": 0.012}, "c": {"600 K": 0.00044, "900 K": 0.019}}, "undoped_carriers_of_each_sign_per_cm3": {"600 K": 4000000000000000.0, "900 K": 2.2e+17}, "fermi_level_above_the_conduction_band_bottom_eV": {"300 K": [-0.03, 0.05, 0.2, null], "600 K": [-0.13, 0.0, 0.17, 0.49], "900 K": [-0.26, -0.08, 0.13, 0.47]}, "conductivity_mass_in_electron_masses": {"300 K": [0.29, 0.3, 0.43, null], "600 K": [0.35, 0.36, 0.46, 0.73], "900 K": [0.42, 0.43, 0.5, 0.76]}, "seebeck_mass_in_electron_masses": {"300 K": [0.27, 0.29, 0.5, null], "600 K": [0.35, 0.37, 0.53, 0.95], "900 K": [0.47, 0.48, 0.6, 0.93]}, "highest_power_factor_over_relaxation_time_1e10_W_per_m_K2_s": {"300 K": null, "600 K": null, "900 K": 25}, "doping_at_that_power_factor_per_cm3": {"300 K": null, "600 K": null, "900 K": 7e+20}, "seebeck_coefficient_at_that_power_factor_microvolt_per_K": {"300 K": null, "600 K": null, "900 K": -96}, "with_a_coefficient_of_at_least_100_microvolt_per_K": {"highest_power_factor_over_relaxation_time_1e10_W_per_m_K2_s": {"300 K": 2.3, "600 K": 11, "900 K": 25}, "doping_at_that_power_factor_per_cm3": {"300 K": 3e+19, "600 K": 2e+20, "900 K": 6e+20}, "seebeck_coefficient_at_that_power_factor_microvolt_per_K": {"300 K": -101, "600 K": -101, "900 K": -100}}, "gap_of_these_bands_eV": 0.98}, "ground_state": {"method": "r²SCAN", "program": "dft", "energy_above_hull_meV_per_atom": 8, "magnetic_order": "none"}, "notes_on_the_results": {"notes": ["The undoped crystal's own electrons and holes change the coefficient by 10 μV/K or more up to 10¹⁸ per cm³ at 900 K, and the second set's often at heavier doping and lower temperature too. Those values hang on the gap, and on giving electrons and holes the same relaxation time. r²SCAN usually makes a gap too narrow. HSE06 gives these bands a gap of 1.54 eV.", "The bands have a gap of 0.98 eV, against a gap of 1.01 eV without spin–orbit coupling.", "Within 0.3 eV of their bottom, the conduction bands have minima at Γ (one valley) and at Γ (one valley, 0.15 eV higher).", "The sums count the calculated bands' states within 1.2 eV of the band edges, with BoltzTraP2's limit on the Fermi function's argument (fd._FD_XMAX) set to 60. For the second set, our script finds the mean squared velocity at each energy in bins of 0.005 meV, on up to eight randomly shifted k-meshes.", "BoltzTraP2 interpolated the bands from 358 k-points that symmetry leaves distinct, and misses further points near the edges by about 1 meV. The crystal's lattice planes lie up to 8.8 Å apart, so each k-point near a band edge was put on a line of 12 across the zone, at right angles to those planes. As a check, the sums were repeated with lines of half as many, and with a Fourier series that is smoother from one line to the next, each time with other random shifts. That changes the given tables of Seebeck coefficients and conductivities by 5% or less, with a coefficient's size taken as at least 86 μV/K and at most 500. Any that it changes by over 5%, or doesn't give, is null, as is an axis's coefficient wherever its conductivity is. So is any mass or power factor that rests on one, or itself changes by over 10%, or whose best doping isn't settled.", "The undoped values hang on the gap, and the coefficient above all on the assumption that electrons and holes have the same relaxation time. At 600 K they hold only for a perfect crystal, since a real one's defects can outnumber so few carriers. At 300 K so few carriers cross the gap that they aren't given.", "A Seebeck coefficient is also null where the Fermi level would lie over 0.5 eV beyond the gap, which wasn't calculated.", "The highest power factor is sought among the dopings of 10¹⁷ to 10²¹ per cm³ that give the coefficient the carriers' own sign, and leave the Fermi level within 0.5 eV of the gap. At 900 K its coefficient is under 100 μV/K in size, so the carriers' own conduction of heat would leave a poor thermoelectric."]}, "run_times": {"this_property": ["r²SCAN+SOC single point with band energies, 3 runs (20 atoms, 36 k-points): from 53 s (bands at 24 k-points) to 2.0 min (bands at 86 k-points) on 16 vCPUs (AMD EPYC), summing to 4.3 min.", "r²SCAN+SOC single point with band energies, 2 runs (20 atoms, 36 k-points, bands at 109 k-points): 3.6 to 5.8 min each on 16 vCPUs (Intel Xeon).", "BoltzTraP2, band interpolation and Boltzmann transport, 3 runs (20 atoms, 26 bands): from 15 s to 21 s (both of those: 358 irreducible k-points) on 4 vCPUs (AMD EPYC), summing to 56 s.", "BoltzTraP2, band interpolation and search for valleys (20 atoms, 26 bands, 146 irreducible k-points): 2 s on 4 vCPUs (AMD EPYC).", "Together these used 3.7 vCPU-hours."]}}